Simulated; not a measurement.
{"formula": "Ga4Se3S", "space_group": "P6_3mc", "property": "Seebeck coefficient against doping and temperature", "of": {"carriers": "electrons"}, "method": {"name": "Boltzmann equation at a constant relaxation time, on HSE06's bands with spin–orbit coupling, as our own script fitted them to its levels and r²SCAN's", "program": "The DFT code and BoltzTraP2 26.3.1", "known_error": "In our only tests with gaps over 1 eV in r²SCAN, on three oxides and TiCoSb, whose gaps reach 2.2 eV, it fell short of all 14 measured coefficients, typically by a third. Our checks add no k-points between the lines that a note describes, so a value can occasionally be off by several times what they show, above all where many bands cross near an edge, as in a supercell."}, "notes": ["Each mass is that of one parabolic band with as many electrons and the same conductivity or Seebeck coefficient.", "The values without an axis are for grains of all orientations side by side.", "While one sign of carrier conducts, the coefficient depends on how the relaxation time changes with energy, and not on its length. The second set of values has scattering in proportion to the density of states, which in doped crystals missed measurements by more, nearly always falling short, and sometimes had the wrong sign.", "The highest power factor is sought among the dopings of 10¹⁷ to 10²¹ per cm³ that give the coefficient the carriers' own sign, and leave the Fermi level within 0.5 eV of the gap.", "Doping only moves the Fermi level in the static crystal's bands, which is crude at 10²¹ per cm³. Phonon drag and polarons are left out, and whether the crystal can be so doped or so heated isn't calculated.", "The remaining notes are on the crystal's structure and ground state.", "The gap in r²SCAN+rVV10 is typically 20 to 30% too narrow, by our tests."], "structure": {"cell": {"a": 3.712, "c": 31.907}, "sites": [["Ga", "2a", 0, 0, 0], ["Ga", "2a", 0, 0, 0.0763], ["Ga", "2b", "1/3", "2/3", 0.2467], ["Ga", "2b", "1/3", "2/3", 0.3228], ["Se", "2a", 0, 0, 0.2098], ["Se", "2a", 0, 0, 0.3597], ["Se", "2b", "1/3", "2/3", 0.9632], ["S", "2b", "1/3", "2/3", 0.108]], "relaxed_in": "r²SCAN+rVV10", "starting_structure": "a calculated one, made by putting other elements into a structure from the Materials Project or the Crystallography Open Database and relaxing it with the learned potential PET-OMat"}, "values": {"net_doping_per_cm3": [1e+18, 1e+19, 1e+20, 1e+21], "seebeck_coefficient_microvolt_per_K": {"300 K": [-519, -323, -144, -42], "600 K": [-614, -417, -226, -82], "900 K": [-673, -475, -281, -118]}, "seebeck_coefficient_with_scattering_by_density_of_states_microvolt_per_K": {"300 K": [-468, -273, -102, -23], "600 K": [-558, -360, -173, -42], "900 K": [-611, -413, -221, -64]}, "seebeck_coefficient_by_axis_microvolt_per_K": {"a": {"300 K": [-525, -329, -151, -45], "600 K": [-624, -426, -235, -87], "900 K": [-682, -484, -290, -123]}, "c": {"300 K": [-502, null, null, null], "600 K": [null, null, null, null], "900 K": [null, null, null, null]}}, "conductivity_over_relaxation_time_1e18_per_ohm_m_s": {"300 K": [0.067, 0.67, 6.5, 53], "600 K": [0.062, 0.62, 6.1, 52], "900 K": [0.058, 0.58, 5.7, 50]}, "conductivity_over_relaxation_time_by_axis_1e18_per_ohm_m_s": {"a": {"300 K": [0.074, 0.74, 7.3, 70], "600 K": [0.073, 0.72, 7.2, 68], "900 K": [0.071, 0.71, 7.0, 66]}, "c": {"300 K": [0.054, null, null, null], "600 K": [null, null, null, null], "900 K": [null, null, null, null]}}, "undoped_seebeck_coefficient_microvolt_per_K": {"900 K": null}, "undoped_seebeck_coefficient_with_scattering_by_density_of_states_microvolt_per_K": {"900 K": null}, "undoped_seebeck_coefficient_by_axis_microvolt_per_K": {"a": {"900 K": -808}, "c": {"900 K": null}}, "undoped_conductivity_over_relaxation_time_1e18_per_ohm_m_s": {"900 K": 5.2e-05}, "undoped_conductivity_over_relaxation_time_by_axis_1e18_per_ohm_m_s": {"a": {"900 K": 4.2e-05}, "c": {"900 K": null}}, "undoped_carriers_of_each_sign_per_cm3": {"900 K": 470000000000000.0}, "fermi_level_above_the_conduction_band_bottom_eV": {"300 K": [-0.09, -0.03, 0.05, 0.26], "600 K": [-0.24, -0.12, 0.01, 0.25], "900 K": [-0.41, -0.23, -0.04, 0.23]}, "conductivity_mass_in_electron_masses": {"300 K": [0.42, 0.42, 0.44, 0.53], "600 K": [0.45, 0.46, 0.47, 0.54], "900 K": [0.49, 0.49, 0.5, 0.56]}, "seebeck_mass_in_electron_masses": {"300 K": [1.2, 1.2, 1.2, 1.4], "600 K": [1.3, 1.3, 1.3, 1.4], "900 K": [1.3, 1.3, 1.4, 1.5]}, "highest_power_factor_over_relaxation_time_1e10_W_per_m_K2_s": {"300 K": 13, "600 K": 38, "900 K": 70}, "doping_at_that_power_factor_per_cm3": {"300 K": 1e+20, "600 K": 4e+20, "900 K": 8e+20}, "seebeck_coefficient_at_that_power_factor_microvolt_per_K": {"300 K": -129, "600 K": -132, "900 K": -128}, "gap_of_these_bands_eV": 1.95}, "ground_state": {"method": "r²SCAN+rVV10", "program": "dft", "energy_above_hull_meV_per_atom": 8, "magnetic_order": "none"}, "notes_on_the_results": {"notes": ["The bands are r²SCAN's, corrected by a fit to HSE06's own levels at 35 k-points. Near the edges the fit misses a point that is left out of it by about 4 meV, on average.", "The bands have a gap of 1.95 eV, against a gap of 1.55 eV in r²SCAN with spin–orbit coupling.", "The sums count the calculated bands' states within 1.2 eV of the band edges, with BoltzTraP2's limit on the Fermi function's argument (fd._FD_XMAX) set to 60. For the second set, our script finds the mean squared velocity at each energy in bins of 0.005 meV, on up to eight randomly shifted k-meshes.", "BoltzTraP2 interpolated the bands from 283 k-points that symmetry leaves distinct, and misses further points near the edges by about 1 meV. The crystal's lattice planes lie up to 31.9 Å apart, so each k-point near a band edge was put on a line of 16 across the zone, at right angles to those planes. As a check, the sums were repeated with lines of half as many, and with a Fourier series that is smoother from one line to the next, each time with other random shifts. That changes the given tables of Seebeck coefficients and conductivities by 5% or less, with a coefficient's size taken as at least 86 μV/K and at most 500. Any that it changes by over 5%, or doesn't give, is null, as is an axis's coefficient wherever its conductivity is. So is any mass or power factor that rests on one, or itself changes by over 10%, or whose best doping isn't settled.", "The undoped values hang on the gap, and the coefficient above all on the assumption that electrons and holes have the same relaxation time. At 900 K they hold only for a perfect crystal, since a real one's defects can outnumber so few carriers. At 300 and 600 K so few carriers cross the gap that they aren't given."]}, "run_times": {"this_property": ["r²SCAN single point, 2 runs (16 atoms): 29 s (36 k-points) and 29 s (200 k-points) on 4 vCPUs (AMD EPYC).", "r²SCAN single point with band energies, 3 runs (16 atoms, 36 k-points): from 14 s (bands at 10 k-points) to 38 s (bands at 42 k-points) on 4 vCPUs, summing to 86 s.", "r²SCAN+SOC single point with band energies, 9 runs (16 atoms, 36 k-points): from 13 s (bands at 5 k-points) to 3.0 min (bands at 65 k-points) on 16 vCPUs, summing to 9.8 min.", "Gaussian-process model of a hybrid's correction to the bands, 3 runs: 1 to 2 s each on 4 vCPUs (Intel Xeon), summing to 4 s.", "HSE06+SOC single point with band energies, 5 runs (16 atoms, 25 k-points, bands at 6 k-points, light settings): 3.8 to 6.7 min each on 16 vCPUs, summing to 27 min.", "BoltzTraP2, band interpolation and Boltzmann transport, 3 runs (16 atoms, 36 bands): from 46 s (159 irreducible k-points) to 3.1 min (283 irreducible k-points) on 4 vCPUs (AMD EPYC), summing to 6.8 min.", "Together these used 10 vCPU-hours."]}}